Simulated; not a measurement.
{"material": "amorphous Ge₃₄Sb₁₃Se₃₀Te₂₃", "nominal_atomic_percent": {"Ge": 34.0, "Sb": 13.0, "Se": 30.0, "Te": 23.0}, "how_its_cells_were_made": "A learned potential (a NEP) cooled 6 melts of about 100 atoms (starting temperature 1200 K) at 0.7 K/ps, under 0.3 GPa, and another, PET-MAD, annealed them. VASP, in r²SCAN+rVV10 without spin, then relaxed each glass's atoms and volume at 0 K. The melts were cooled under a load, which was chosen to bring six trial glasses near their measured densities. So fast a quench leaves more disorder than a real glass has, and the composition may really crystallise or unmix.", "cell": "Number 3 of 6. One cell's values scatter about the glass's.", "atoms_in_the_cell": {"Ge": 34, "Sb": 12, "Se": 30, "Te": 23}, "structure": {"method": "A learned potential's quench, last relaxed in r²SCAN+rVV10 by our DFT code.", "cubic_cell_side_angstrom": 14.349, "positions_angstrom": {"Ge": [[11.28, 6.26, 6.54], [5.99, 6.56, 7.6], [13.31, 6.37, 4.82], [1.34, 0.96, 9.68], [1.58, 10.89, 5.66], [10.87, 14.29, 6.86], [7.33, 1.24, 6.75], [6.65, 10.73, 11.08], [3.54, 11.28, 12.3], [4.93, 8.52, 14.21], [1.98, 5.99, 6.31], [12.35, 7.91, 9.75], [8.57, 2.25, 13.73], [10.97, 1.84, 8.61], [2.46, 13.67, 2.65], [3.56, 0.04, 10.46], [5.24, 5.06, 12.86], [5.0, 12.86, 8.96], [5.16, 1.2, 0.73], [10.22, 11.1, 5.11], [10.37, 10.93, 13.58], [1.26, 5.0, 1.77], [4.01, 14.13, 5.86], [0.2, 4.67, 9.81], [13.03, 0.26, 3.91], [14.19, 13.54, 8.62], [5.99, 6.14, 4.75], [7.66, 4.2, 8.68], [9.25, 6.21, 8.34], [3.94, 9.73, 5.9], [8.31, 8.79, 11.48], [3.42, 3.73, 2.26], [14.23, 11.74, 1.54], [11.69, 6.82, 2.99]], "Sb": [[10.29, 8.38, 0.06], [5.04, 2.08, 11.65], [12.02, 3.07, 2.33], [7.05, 4.97, 2.35], [11.86, 10.3, 8.5], [11.07, 14.29, 0.62], [6.18, 10.99, 6.88], [10.04, 3.34, 4.49], [6.85, 10.06, 2.93], [1.47, 8.37, 11.01], [13.87, 1.14, 11.71], [13.49, 5.67, 13.45]], "Se": [[2.5, 12.79, 7.09], [5.35, 4.75, 9.18], [3.46, 2.28, 13.8], [4.8, 5.56, 1.11], [9.52, 12.35, 7.2], [5.33, 7.42, 12.07], [6.69, 0.61, 13.25], [11.6, 3.71, 6.54], [9.08, 1.79, 1.62], [0.7, 14.15, 1.19], [13.99, 6.59, 8.49], [7.52, 3.73, 6.3], [13.37, 8.55, 11.84], [0.19, 3.52, 0.13], [9.79, 6.29, 4.45], [2.41, 13.32, 12.31], [7.11, 12.93, 10.33], [12.42, 12.41, 3.13], [10.48, 0.56, 4.52], [4.9, 1.29, 7.47], [4.26, 10.58, 10.12], [4.55, 13.41, 1.49], [9.85, 10.78, 11.27], [11.95, 9.49, 6.08], [2.61, 0.99, 4.32], [11.26, 9.08, 2.32], [11.22, 5.26, 1.14], [2.35, 11.41, 3.27], [13.16, 13.49, 6.41], [10.33, 1.1, 12.65]], "Te": [[3.84, 4.53, 4.91], [4.59, 8.42, 3.6], [1.39, 3.08, 8.14], [3.57, 7.76, 7.69], [7.92, 8.51, 8.84], [1.77, 5.59, 11.77], [6.0, 12.83, 4.74], [12.67, 12.14, 13.47], [5.81, 11.14, 13.62], [14.24, 4.03, 3.91], [1.1, 7.81, 4.52], [10.52, 6.33, 10.69], [5.96, 2.36, 2.97], [0.26, 7.35, 1.08], [12.54, 3.53, 11.04], [7.63, 8.01, 1.04], [0.3, 10.95, 8.93], [12.01, 13.94, 10.13], [8.03, 9.27, 5.38], [8.94, 12.46, 0.79], [2.1, 9.5, 13.55], [8.23, 1.67, 9.39], [8.01, 4.64, 12.92]]}}, "density": {"method": "The volume that VASP's r²SCAN+rVV10 gave after the learned potential's quench.", "known_error": "It was about 4% under the measured density in 32 chalcogenide glasses and films.", "g_per_cm3": 5.19}, "thermal_conductivity": {"method": "Calculated by the harmonic theory of Allen and Feldman, in r²SCAN+rVV10 without spin, by our plane-wave PAW DFT code. That relaxed the cell's atoms again at its volume, to 0.003 eV/Å, and found its force constants by perturbation theory, at 300 eV and Γ. They were interpolated to 4×4×4 wavevectors. The long-ranged forces of the Born charges are left out in this cell, where the filled and empty levels at that k-point, which may be a defect's, lie within 0.5 eV, and the levels there are smeared by 0.05 eV. A mode's diffusivity sums its couplings to the others by the heat flux, and we gave that sum's delta function a Gaussian's standard deviation of 0.35 meV, which is four spacings of the lower half of the modes. The modes have Bose–Einstein statistics, and the structure is frozen at every temperature. Anharmonicity, the long free paths of sound waves, any electrons' heat and a film's interfaces are left out.", "known_error": "It usually reads low, and it failed its check on changes. For about 35 chalcogenide glasses and films at room temperature, it gave a median of about 0.75 of the measured value, and 0.6 to 1.15 for eight in ten. Most bulk selenides read about 0.7, as did Ge₂Sb₂Te₅, the best-measured film, while one laboratory's films and two Te-rich glasses mostly read high. It followed the changes among bulk Ge–Ga–Se glasses, but among like tellurides it did worse than assuming none. Other temperatures are unchecked, and many such glasses soften or crystallise below 600 K.", "at_300_k_w_per_m_k": 0.155, "along_x_y_and_z_at_300_k_w_per_m_k": [0.149, 0.168, 0.149], "by_temperature_w_per_m_k": {"100 K": 0.143, "150 K": 0.15, "200 K": 0.153, "250 K": 0.155, "300 K": 0.155, "400 K": 0.156, "500 K": 0.156, "600 K": 0.157}}, "run_times": ["r²SCAN+rVV10 relaxation, perturbation theory and Allen–Feldman sums in our DFT code (99 atoms): 964 s on 16 vCPUs (AMD EPYC)."]}